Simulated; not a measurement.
{"formula": "InTeCl", "space_group": "P2_1/c", "property": "spin–orbit splittings at the band edges", "method": {"name": "r²SCAN with spin–orbit coupling", "program": "dft", "known_error": "In our tests on 11 semiconductors with no atom heavier than tellurium, r²SCAN's split-off energies were typically 5% under the measured ones (in Carrier and Wei, arXiv:cond-mat/0403409), while its gaps are usually too narrow, and its spin splittings have had only one test against measurement (Sakano et al., arXiv:1205.3005)."}, "notes": ["The bands, and so the gap, were made self-consistent with spin–orbit coupling, with no atom moved.", "The crystal has an inversion, which with time reversal keeps every level twofold, so no band's spins are split.", "Coordinates of k are in the reciprocal axes of the conventional cell.", "The remaining notes are on the crystal's structure and ground state.", "The gap in r²SCAN+rVV10 is typically 20 to 30% too narrow, by our tests.", "With spin–orbit coupling a gap in r²SCAN+rVV10 is usually too narrow, so it needn't be nearer the real one than the gap without."], "caution": "The crystal's structure or ground state is in some doubt; see the notes after the results.", "values": {"r²SCAN_gap_without_the_coupling_eV": 2.15, "r²SCAN_gap_with_the_coupling_eV": 2.0, "valence_top_at": "Γ", "conduction_bottom_at": "near k = (0.12, 0, −0.5)", "valence_spin_splitting_meV": 0, "valence_spin_splitting_coefficient_α_eV_Å": 0, "conduction_spin_splitting_meV": 0, "conduction_spin_splitting_coefficient_α_eV_Å": 0}, "structure": {"cell": {"a": 7.413, "b": 14.213, "c": 7.059, "beta": 93.99}, "sites": [["In", "4e", 0.1777, 0.1889, 0.3678], ["In", "4e", 0.2066, 0.0246, 0.8727], ["Te", "4e", 0.1599, -0.0017, 0.2658], ["Te", "4e", 0.3988, 0.1725, 0.7264], ["Cl", "4e", 0.0662, 0.7341, 0.475], ["Cl", "4e", 0.3896, 0.6025, 0.2665]], "relaxed_in": "r²SCAN+rVV10", "starting_structure": "a calculated one from the Materials Project"}, "ground_state": {"method": "r²SCAN+rVV10", "program": "dft", "energy_above_hull_meV_per_atom": 1, "magnetic_order": "none"}, "notes_on_the_results": {"notes": ["Without the coupling, neither edge is a threefold level that lies clear of the other bands, so no split-off energy is given.", "The remaining notes are on the crystal's structure and ground state.", "The ground state's band edges weren't searched for again with spin–orbit coupling, so its gap with that may be too wide."]}, "run_times": {"this_property": ["r²SCAN single point, 2 runs (24 atoms): 18 s (18 k-points) and 56 s (60 k-points) on 4 vCPUs (Intel Xeon 6975P-C).", "r²SCAN single point with band energies, 3 runs (24 atoms, 18 k-points): from 23 s (bands at 10 k-points) to 48 s (bands at 31 k-points) on 4 vCPUs, summing to 1.9 min.", "r²SCAN+SOC single point with band energies (24 atoms, 18 k-points, with a search for the band edges over many further k-points): 36 s on 16 vCPUs (AMD EPYC).", "Together these used 22 vCPU-minutes."]}}